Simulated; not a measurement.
{"material": "amorphous Hf₀.₇Al₀.₃O₁.₈₅ on monolayer MoS₂", "family": "amorphous insulators on monolayer channels", "design": {"channel": "MoS2", "host": "Hf", "guest": "Al", "share": 0.3, "nitrogen": 0}, "what": "one periodic stack of amorphous Hf₀.₇Al₀.₃O₁.₈₅ and monolayer MoS₂, with two interfaces", "formula": "Al12Hf28Mo12H8O78S24", "method": "A stack is periodic, with one perfect trigonal prismatic sheet of 12 formula units between the two faces of a film of the insulator. The film was melted and quenched alone by the learned potential PET-MAD, with every mass set to 25 u, and four hydrogens on each face, which extra anions balance (two H₂O in an oxide). Restraints kept it within 21 Å, the anions apart, and each hydrogen on an anion near its face. That potential, with D3's dispersion, laid the sheet on the film and set the stack's height. Then r²SCAN+rVV10 relaxed its atoms for up to about eight steps at Γ, and r²SCAN at one other k-point lined up the sheet and the film's middle by the potentials at their atoms. The insulator's edges are medians over 6 cells of the glass alone, which PET-MAD quenched and r²SCAN relaxed. They are from PBE0 with 1/ε∞ of exact exchange, in one snapshot of PET-MAD's zero-point and 300 K vibrations. The sheet is cut from the 2H crystal, as r²SCAN+rVV10 relaxes that. Its edges are the free sheet's in HSE06, each moved as spin–orbit coupling moves r²SCAN's. The code is our DFT code, but for the crystal, the spin–orbit shifts and the glass's ε∞, which are VASP's.", "check_against_measurements": {"summary": "This method failed its check, against 20 barriers for holes by photoemission on MoS₂ and WS₂ of one or more layers. A change of insulator was 1.31 eV off (root mean square), where 0.5 was allowed and predicting no change gives 1.28. The values were 1.0 eV off, and the worst, one each of TiO₂ and ZnO, 2.5 eV. Three changes of channel on silica were 0.95 eV off, against 0.57. Six conduction edges by internal photoemission were from 0.4 eV too low to 1.4 eV too high. These figures are from before hydrogen was tethered to the anions in the melt. The channel's gap, which the barrier for electrons subtracts, is unchecked, as are the density, the permittivity and the bonds.", "properties": {}}, "caveats": ["The barriers rest on the dipoles of the film's faces, which the potential and the assumed amount of hydrogen set, and the standard errors leave that out. The potential feels no long-range field, and nothing keeps a film unpolarised. So a stack's barriers are for the film's middle, between faces whose own can differ by 2 eV. An insulator that is grown on a sheet may meet it quite differently, and its screening of the sheet's gap isn't included.", "A stack has a gap if r²SCAN gives it over 0.3 eV at its one k-point. The others are averaged in, and the mean is unsound if they are the majority.", "By our own rule, a cell is partly crystallised if its cations' strongest Bragg peak is over half a perfect crystal's. Glassy ones have 0.15 to 0.4 of it, and some lie between.", "The hybrid's gaps of these glasses can miss those of real films by about 2 eV either way. Silica's is 9.9 eV against a measured 8.9 (Afanas'ev and Stesmans, 2000).", "The quick quench leaves defects in some films, such as molecules of water, or silicon with under four anions."], "against_photoemission": "This very pair wasn't compared. In the check's Hf₀.₆₄Al₀.₃₆O₁.₈₂ on multilayer MoS₂, the barrier for holes is 0.34 eV below one group's measured value. This design may miss by another amount.", "this_stack": {"electron_barrier_ev": 2.144, "hole_barrier_ev": 2.144, "r2scan_gap_at_one_k_point_ev": 2.112}, "mean_of_all_stacks": {"electron_barrier_ev": 2.3, "hole_barrier_ev": 1.988, "percent_with_a_gap": 100.0}, "partly_crystallised": false, "strongest_bragg_peak_of_the_cations": 0.247, "closest_pair_across_without_hydrogen": {"atoms": "S–O", "angstrom": 3.03}, "hydrogens_on_no_anion": 0, "oxygens_with_two_or_more_hydrogens": 1, "quench_ps": 13.8, "structure_from_learned_potential": {"lattice_angstrom": [[11.0, 0.0, 0.0], [-5.5, 9.526, 0.0], [0.0, 0.0, 24.481]], "sites_fractional": [["Mo", 0.1578, 0.6533, 0.053], ["S", 0.822, 0.3184, 0.9891], ["S", 0.8243, 0.32, 0.1159], ["Mo", 0.3216, 0.9841, 0.0542], ["S", 0.9913, 0.6535, 0.9897], ["S", 0.99, 0.6539, 0.1159], ["Mo", 0.1568, 0.1527, 0.0523], ["S", 0.8238, 0.8194, 0.9881], ["S", 0.8237, 0.8197, 0.1149], ["Mo", 0.324, 0.4869, 0.0523], ["S", 0.9911, 0.1539, 0.9881], ["S", 0.989, 0.1528, 0.1147], ["Mo", 0.4893, 0.8189, 0.0526], ["S", 0.1583, 0.4884, 0.9889], ["S", 0.1571, 0.486, 0.1159], ["Mo", 0.4894, 0.319, 0.053], ["S", 0.1584, 0.9862, 0.9894], ["S", 0.1544, 0.9862, 0.1166], ["Mo", 0.6569, 0.6537, 0.052], ["S", 0.3242, 0.32, 0.9889], ["S", 0.3227, 0.3199, 0.116], ["Mo", 0.8231, 0.9855, 0.0514], ["S", 0.4898, 0.6533, 0.9888], ["S", 0.4907, 0.6531, 0.1158], ["Mo", 0.6556, 0.1519, 0.053], ["S", 0.323, 0.8199, 0.9897], ["S", 0.3235, 0.8184, 0.1169], ["Mo", 0.8234, 0.4864, 0.0526], ["S", 0.4865, 0.1486, 0.9911], ["S", 0.4897, 0.153, 0.1171], ["Mo", 0.9902, 0.8201, 0.0521], ["S", 0.6567, 0.4863, 0.9894], ["S", 0.6571, 0.4876, 0.1159], ["Mo", 0.9909, 0.3204, 0.0517], ["S", 0.6552, 0.9862, 0.9888], ["S", 0.657, 0.9857, 0.1156], ["Al", 0.7461, 0.5361, 0.5553], ["Al", 0.597, 0.1483, 0.4031], ["Hf", 0.5288, 0.8651, 0.3728], ["O", 0.9105, 0.0633, 0.8037], ["O", 0.6721, 0.4876, 0.4889], ["O", 0.2626, 0.0875, 0.2987], ["O", 0.3087, 0.7826, 0.3555], ["O", 0.9133, 0.4013, 0.7824], ["O", 0.0623, 0.3474, 0.8718], ["Hf", 0.5571, 0.5587, 0.4435], ["O", 0.7738, 0.7155, 0.7488], ["O", 0.1767, 0.6411, 0.8121], ["O", 0.2221, 0.5995, 0.4754], ["O", 0.3214, 0.3105, 0.8415], ["O", 0.6353, 0.8226, 0.3226], ["Al", 0.7162, 0.2557, 0.5316], ["Hf", 0.4529, 0.7584, 0.505], ["O", 0.6869, 0.0012, 0.7379], ["O", 0.7518, 0.1498, 0.5767], ["O", 0.9288, 0.1519, 0.4853], ["O", 0.3694, 0.6693, 0.5808], ["O", 0.9213, 0.6519, 0.5543], ["O", 0.236, 0.9166, 0.6833], ["O", 0.0177, 0.3628, 0.4099], ["O", 0.4289, 0.159, 0.7834], ["Hf", 0.3731, 0.9503, 0.6246], ["Al", 0.9894, 0.0354, 0.6428], ["Hf", 0.8711, 0.1892, 0.7602], ["O", 0.0531, 0.4253, 0.5715], ["O", 0.4821, 0.5811, 0.5168], ["O", 0.1863, 0.3479, 0.3116], ["O", 0.7075, 0.4981, 0.6677], ["O", 0.0466, 0.953, 0.5684], ["Al", 0.8, 0.9266, 0.2963], ["Hf", 0.1023, 0.1152, 0.3112], ["O", 0.7048, 0.1759, 0.8103], ["O", 0.023, 0.1602, 0.5845], ["O", 0.0738, 0.1391, 0.2346], ["Hf", 0.193, 0.7623, 0.7519], ["O", 0.8049, 0.9333, 0.226], ["Hf", 0.188, 0.5938, 0.6265], ["Hf", 0.7606, 0.72, 0.667], ["O", 0.2949, 0.6954, 0.6944], ["Hf", 0.2317, 0.1873, 0.5675], ["Hf", 0.9324, 0.7976, 0.3963], ["O", 0.4285, 0.3518, 0.6007], ["O", 0.2083, 0.3223, 0.5052], ["O", 0.1428, 0.9075, 0.7801], ["O", 0.4113, 0.1068, 0.4105], ["O", 0.4202, 0.9193, 0.755], ["O", 0.1807, 0.8447, 0.4936], ["O", 0.5652, 0.69, 0.6686], ["Hf", 0.9084, 0.1599, 0.4025], ["Hf", 0.7257, 0.3647, 0.8335], ["O", 0.1031, 0.338, 0.769], ["O", 0.2699, 0.1391, 0.4899], ["O", 0.2646, 0.4503, 0.6437], ["O", 0.1086, 0.1635, 0.3967], ["O", 0.6658, 0.3501, 0.7544], ["Hf", 0.8513, 0.4635, 0.711], ["Hf", 0.2757, 0.0831, 0.7268], ["Hf", 0.883, 0.9788, 0.5276], ["O", 0.1446, 0.8826, 0.3881], ["O", 0.897, 0.1002, 0.3244], ["Al", 0.648, 0.9618, 0.5913], ["O", 0.4822, 0.1622, 0.6708], ["Hf", 0.1204, 0.2228, 0.8373], ["O", 0.3861, 0.3365, 0.728], ["Al", 0.2503, 0.2516, 0.4442], ["O", 0.5862, 0.2761, 0.8912], ["Hf", 0.5796, 0.1236, 0.7422], ["O", 0.5233, 0.7221, 0.429], ["O", 0.6926, 0.0488, 0.4099], ["O", 0.1887, 0.769, 0.5973], ["O", 0.6079, 0.4821, 0.8225], ["Al", 0.6566, 0.6557, 0.8048], ["O", 0.6813, 0.3559, 0.5804], ["O", 0.9158, 0.5008, 0.8717], ["Hf", 0.1935, 0.7348, 0.4274], ["O", 0.5268, 0.0371, 0.3387], ["O", 0.1883, 0.1442, 0.6542], ["O", 0.9756, 0.1744, 0.685], ["Hf", 0.9241, 0.2676, 0.6248], ["O", 0.7412, 0.6166, 0.3981], ["Hf", 0.4638, 0.5559, 0.6004], ["O", 0.9448, 0.9014, 0.6915], ["Hf", 0.3248, 0.9879, 0.3451], ["O", 0.5918, 0.1732, 0.4812], ["O", 0.7754, 0.2426, 0.6899], ["O", 0.8971, 0.8823, 0.4604], ["O", 0.5326, 0.701, 0.786], ["Al", 0.0772, 0.8054, 0.5544], ["Al", 0.4518, 0.3345, 0.7951], ["Al", 0.0524, 0.4761, 0.8333], ["O", 0.6632, 0.8814, 0.5285], ["O", 0.4003, 0.3917, 0.4163], ["Hf", 0.5147, 0.8096, 0.7267], ["O", 0.54, 0.9323, 0.6489], ["O", 0.3429, 0.0764, 0.5734], ["O", 0.7147, 0.3174, 0.3822], ["O", 0.1342, 0.125, 0.758], ["Hf", 0.9595, 0.9121, 0.781], ["O", 0.4687, 0.9367, 0.5501], ["O", 0.4086, 0.876, 0.4495], ["O", 0.0068, 0.4525, 0.6669], ["Hf", 0.3808, 0.0313, 0.4935], ["Hf", 0.8, 0.467, 0.433], ["Al", 0.5636, 0.3324, 0.6371], ["O", 0.8023, 0.9353, 0.6143], ["O", 0.6754, 0.6272, 0.5899], ["O", 0.8633, 0.3802, 0.4936], ["Hf", 0.0725, 0.3938, 0.4915], ["O", 0.0638, 0.0171, 0.8625], ["O", 0.9362, 0.8959, 0.326], ["O", 0.9829, 0.6321, 0.4131], ["Hf", 0.202, 0.3115, 0.7062], ["O", 0.9971, 0.6573, 0.7218], ["O", 0.8099, 0.778, 0.8436], ["H", 0.154, 0.3817, 0.342], ["H", 0.1551, 0.3698, 0.2779], ["H", 0.7173, 0.8915, 0.2067], ["H", 0.9819, 0.0892, 0.2175], ["H", 0.5188, 0.3035, 0.9012], ["H", 0.1401, 0.0019, 0.8721], ["H", 0.8214, 0.8146, 0.8801], ["H", 0.9307, 0.5431, 0.9074]]}, "structure_after_r2scan": {"lattice_angstrom": [[11.0, 0.0, 0.0], [-5.5, 9.526, 0.0], [0.0, 0.0, 24.481]], "sites_fractional": [["Mo", 0.0996, 0.6231, 0.053], ["S", 0.7669, 0.2896, 0.9883], ["S", 0.7655, 0.2894, 0.1157], ["Mo", 0.265, 0.9557, 0.0529], ["S", 0.9332, 0.6239, 0.9895], ["S", 0.9312, 0.6227, 0.1161], ["Mo", 0.099, 0.123, 0.0517], ["S", 0.7666, 0.7902, 0.9875], ["S", 0.7638, 0.7885, 0.1147], ["Mo", 0.2655, 0.4562, 0.0514], ["S", 0.9329, 0.1239, 0.9875], ["S", 0.932, 0.1228, 0.115], ["Mo", 0.4324, 0.7896, 0.0517], ["S", 0.099, 0.4582, 0.9886], ["S", 0.0998, 0.4556, 0.1162], ["Mo", 0.4319, 0.2896, 0.0511], ["S", 0.0997, 0.9558, 0.9888], ["S", 0.0982, 0.9569, 0.1164], ["Mo", 0.5985, 0.6222, 0.0509], ["S", 0.2646, 0.2891, 0.9873], ["S", 0.266, 0.2898, 0.1151], ["Mo", 0.7656, 0.9567, 0.0512], ["S", 0.4316, 0.623, 0.9873], ["S", 0.4327, 0.6225, 0.1151], ["Mo", 0.5991, 0.123, 0.0517], ["S", 0.2648, 0.7894, 0.9886], ["S", 0.2669, 0.7897, 0.1165], ["Mo", 0.7647, 0.4555, 0.0519], ["S", 0.43, 0.1204, 0.9885], ["S", 0.4329, 0.1242, 0.1157], ["Mo", 0.9324, 0.7905, 0.0523], ["S", 0.5991, 0.4558, 0.9873], ["S", 0.5978, 0.456, 0.1151], ["Mo", 0.9329, 0.2902, 0.0519], ["S", 0.5985, 0.9564, 0.9876], ["S", 0.5994, 0.9563, 0.1153], ["Al", 0.7623, 0.5456, 0.5558], ["Al", 0.6137, 0.1603, 0.4035], ["Hf", 0.5466, 0.8777, 0.3736], ["O", 0.9257, 0.0697, 0.8036], ["O", 0.6859, 0.4962, 0.4898], ["O", 0.2807, 0.1033, 0.3001], ["O", 0.3278, 0.7945, 0.356], ["O", 0.9277, 0.4085, 0.7825], ["O", 0.0737, 0.3523, 0.8715], ["Hf", 0.5732, 0.57, 0.4443], ["O", 0.79, 0.7232, 0.7493], ["O", 0.1918, 0.648, 0.8116], ["O", 0.2391, 0.6113, 0.476], ["O", 0.3362, 0.3205, 0.84], ["O", 0.6533, 0.8344, 0.324], ["Al", 0.7341, 0.2667, 0.5317], ["Hf", 0.4691, 0.7685, 0.5055], ["O", 0.7027, 0.0069, 0.7379], ["O", 0.7692, 0.1602, 0.5765], ["O", 0.9447, 0.1643, 0.4863], ["O", 0.3879, 0.6812, 0.5818], ["O", 0.9376, 0.6608, 0.5523], ["O", 0.2523, 0.9252, 0.6839], ["O", 0.0348, 0.3731, 0.4097], ["O", 0.4447, 0.1654, 0.7837], ["Hf", 0.3888, 0.96, 0.625], ["Al", 0.0066, 0.0445, 0.6429], ["Hf", 0.886, 0.1946, 0.7604], ["O", 0.0702, 0.434, 0.5716], ["O", 0.4991, 0.5918, 0.5174], ["O", 0.1981, 0.3613, 0.3132], ["O", 0.7241, 0.5068, 0.6681], ["O", 0.0622, 0.9616, 0.5692], ["Al", 0.8175, 0.9372, 0.2971], ["Hf", 0.1192, 0.129, 0.3118], ["O", 0.7198, 0.1827, 0.8091], ["O", 0.0414, 0.1704, 0.5848], ["O", 0.0888, 0.1483, 0.235], ["Hf", 0.2088, 0.7709, 0.7518], ["O", 0.8195, 0.9416, 0.2268], ["Hf", 0.2042, 0.6025, 0.626], ["Hf", 0.7782, 0.7289, 0.6676], ["O", 0.31, 0.7033, 0.6943], ["Hf", 0.2498, 0.199, 0.5681], ["Hf", 0.9518, 0.8108, 0.3971], ["O", 0.446, 0.3622, 0.6011], ["O", 0.224, 0.3331, 0.5054], ["O", 0.1584, 0.9153, 0.7802], ["O", 0.4272, 0.1164, 0.4112], ["O", 0.4357, 0.9262, 0.7555], ["O", 0.1979, 0.8563, 0.4939], ["O", 0.5827, 0.6998, 0.6692], ["Hf", 0.9251, 0.17, 0.4036], ["Hf", 0.7426, 0.3736, 0.8333], ["O", 0.1175, 0.3453, 0.7691], ["O", 0.2879, 0.1511, 0.4905], ["O", 0.2811, 0.4588, 0.6437], ["O", 0.1251, 0.1746, 0.3976], ["O", 0.6811, 0.3573, 0.7545], ["Hf", 0.8676, 0.4707, 0.7111], ["Hf", 0.2914, 0.0919, 0.7273], ["Hf", 0.8997, 0.9909, 0.5285], ["O", 0.1638, 0.8948, 0.3885], ["O", 0.9131, 0.1105, 0.3253], ["Al", 0.6635, 0.9724, 0.5914], ["O", 0.4983, 0.1713, 0.6706], ["Hf", 0.1367, 0.2308, 0.8375], ["O", 0.4029, 0.344, 0.7288], ["Al", 0.267, 0.2628, 0.4449], ["O", 0.5956, 0.2667, 0.8867], ["Hf", 0.5955, 0.1302, 0.7416], ["O", 0.5413, 0.7344, 0.4299], ["O", 0.7093, 0.0607, 0.4108], ["O", 0.204, 0.778, 0.5975], ["O", 0.627, 0.49, 0.8234], ["Al", 0.6729, 0.6633, 0.8054], ["O", 0.6979, 0.3655, 0.5807], ["O", 0.9324, 0.5093, 0.8715], ["Hf", 0.2115, 0.7468, 0.4271], ["O", 0.5449, 0.0503, 0.3393], ["O", 0.2052, 0.1534, 0.6548], ["O", 0.9929, 0.183, 0.6852], ["Hf", 0.9408, 0.2759, 0.6253], ["O", 0.7597, 0.631, 0.3999], ["Hf", 0.4814, 0.5669, 0.601], ["O", 0.9616, 0.9101, 0.6915], ["Hf", 0.3431, 0.0011, 0.345], ["O", 0.6088, 0.1828, 0.4817], ["O", 0.7919, 0.2504, 0.6901], ["O", 0.9164, 0.8984, 0.4602], ["O", 0.5489, 0.7086, 0.7862], ["Al", 0.0935, 0.8152, 0.5543], ["Al", 0.4697, 0.3415, 0.7965], ["Al", 0.0676, 0.483, 0.833], ["O", 0.68, 0.891, 0.529], ["O", 0.4169, 0.4031, 0.4169], ["Hf", 0.53, 0.8163, 0.7268], ["O", 0.5563, 0.9428, 0.6495], ["O", 0.3584, 0.0856, 0.5739], ["O", 0.7309, 0.3306, 0.3834], ["O", 0.1493, 0.1334, 0.7583], ["Hf", 0.9756, 0.9197, 0.7812], ["O", 0.4859, 0.9468, 0.5508], ["O", 0.4256, 0.8871, 0.4501], ["O", 0.023, 0.4613, 0.6668], ["Hf", 0.3977, 0.0424, 0.494], ["Hf", 0.8168, 0.4807, 0.4336], ["Al", 0.5798, 0.3416, 0.6373], ["O", 0.8194, 0.9475, 0.6148], ["O", 0.6934, 0.6378, 0.5904], ["O", 0.8805, 0.3926, 0.4938], ["Hf", 0.0896, 0.4063, 0.4915], ["O", 0.0811, 0.0247, 0.8622], ["O", 0.9549, 0.9084, 0.3269], ["O", 0.001, 0.6444, 0.4138], ["Hf", 0.2192, 0.3205, 0.7068], ["O", 0.0127, 0.6652, 0.7218], ["O", 0.8256, 0.7867, 0.8441], ["H", 0.1657, 0.3939, 0.3441], ["H", 0.172, 0.3896, 0.2799], ["H", 0.7325, 0.8884, 0.2077], ["H", 0.9988, 0.107, 0.2165], ["H", 0.5423, 0.1659, 0.8876], ["H", 0.1575, 0.0086, 0.8708], ["H", 0.8354, 0.8257, 0.8801], ["H", 0.9467, 0.5557, 0.9065]]}, "definitions": "The barrier for holes is the channel's valence edge less the insulator's, and that for electrons is the insulator's conduction edge less the channel's. By our own rule, the glass's valence edge passes over one filled level for every 20 anions, which in oxides usually puts it 0.2 to 0.7 eV under the highest, and with nitrogen can put it further. Its conduction edge passes over up to as many empty levels that are spread over fewer than ten atoms.", "run_times": ["r²SCAN and HSE06 on the channel in our DFT code, 2 runs (3 to 12 atoms): 8 to 30 s each on 16 vCPUs (AMD EPYC, Intel Xeon).", "melt, quench and vibrations of the glass with PET-MAD, 6 runs (114 atoms): 2,317 to 2,909 s each on 4 vCPUs (AMD EPYC).", "r²SCAN relaxation of the glass in our DFT code, 6 runs (114 atoms): 196 to 564 s each on 16 vCPUs (AMD EPYC, Intel Xeon).", "levels of the glass in our DFT code, once with HSE06 and twice with dielectric-dependent PBE0, 6 runs (114 atoms): 466 to 752 s each on 16 vCPUs (AMD EPYC).", "melt and quench of the film with PET-MAD, 16 runs (126 atoms): 945 to 2,497 s each on 4 vCPUs (AMD EPYC, Intel Xeon).", "relaxation of the sheet on the film with PET-MAD and D3, 16 runs (162 atoms): 515 to 1,182 s each on 4 vCPUs (AMD EPYC).", "r²SCAN+rVV10 relaxation of the stack in our DFT code, 16 runs (162 atoms): 81 to 171 s each on 16 vCPUs (AMD EPYC, Intel Xeon)."]}